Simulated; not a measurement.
{"formula": "Fe2HfSb", "space_group": "Fm-3m", "property": "altermagnetism and spin splitting", "method": {"name": "r²SCAN", "program": "dft", "known_error": "Its classing of a given order agreed with a second analysis for all 137 antiferromagnets in our tests, so it is as sure as the calculated order and structure."}, "notes": ["The values leave out spin–orbit coupling.", "The remaining notes are on the crystal's structure and ground state.", "r²SCAN puts the magnetic metals Cr, Fe and Co too low in energy beside many of their compounds, so one that has been made can seem unstable, most of all where that element is among its competing phases.", "r²SCAN can give a metal moments that are too large, or that the real one lacks, and can choose the wrong order."], "caution": "The crystal's structure or ground state is in some doubt; see the notes after the results.", "values": {"is_altermagnet": false, "largest_spin_moment_within_a_sphere_μB": 1.7}, "structure": {"cell": {"a": 6.233}, "sites": [["Fe", "8c", 0.25, 0.25, 0.25], ["Hf", "4a", 0, 0, 0], ["Sb", "4b", 0.5, 0.5, 0.5]], "relaxed_in": "r²SCAN", "starting_structure": "a calculated one from the Alexandria database"}, "ground_state": {"method": "r²SCAN", "program": "dft", "energy_above_hull_meV_per_atom": 219, "magnetic_order": "antiferromagnetic"}, "notes_on_the_results": {"notes": ["In the calculated order, spins are opposed in 1/3 of the Fe–Fe pairs at 3.12 Å and in 2/3 at 4.41 Å. The real crystal's pattern can be another.", "It isn't an altermagnet, since a translation takes one spin's atoms to the other's, which makes the two spins' bands the same at every k-point. None of the orders that were searched is one.", "The remaining notes are on the crystal's structure and ground state.", "Another structure of this formula, one built by analogy with a form of Ni₂HfSb, in space group P6_3/mmc, lies 26 meV per atom below the crystal.", "In its magnetic order, a distortion strains the crystal by up to 2.2%, which is averaged out in the structure that is given."]}}